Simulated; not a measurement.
{"formula": "KMgF3", "space_group": "Pm-3m", "property": "the optical frequencies, with the atoms that move in each", "method": {"name": "lattice dynamics at Γ, starting from the crystal as relaxed in AM05", "program": "VASP 6.6.1", "run_in": "AM05", "as_run": ["VASP calculated the vibrations at Γ from displacements in AM05, for the relaxed crystal."], "in_general": "The harmonic frequencies at the zone centre of the primitive cell are calculated in the ground state's own method and magnetic order, for a metal or an insulator. They leave out the longitudinal shift, anharmonicity and the rest of the zone, so they can't show that a crystal is stable. Against 15 or more crystals' measurements, r²SCAN's and HSE06's highest frequency was typically 2 or 3% off, more if soft. Our DFT code gives the force constants, or VASP the forces on displaced atoms, from which our own scripts take them. The scripts impose the crystal's symmetry and the acoustic sum rule, and find the modes."}, "notes": ["VASP calculated the vibrations at Γ from displacements in AM05, for the relaxed crystal."], "values": {"lowest_optical_vibration_at_Γ_in_cm⁻¹": 136, "highest_vibration_at_Γ_without_the_longitudinal_shift_in_cm⁻¹": 437}, "structure": {"cell": {"a": 4.019}, "sites": [["K", "1a", 0, 0, 0], ["Mg", "1b", 0.5, 0.5, 0.5], ["F", "3c", 0, 0.5, 0.5]], "relaxed_in": "AM05", "starting_structure": "a measured one from the Crystallography Open Database"}, "notes_on_the_results": {"notes": ["Optical vibrations at Γ in cm⁻¹, each with the element that has the largest share of its kinetic energy: 136 (×3, 67% K), 180 (×3, 100% F), 281 (×3, 53% F), 437 (×3, 71% F). In a polar crystal these are the transverse frequencies.", "Each element's frequency in cm⁻¹, if one of its atoms moved in every primitive cell, all in step, with the other atoms held, as a root mean square over sites and directions: K 115, Mg 304 and F 268. The root mean square of all the frequencies at Γ, with the three acoustic ones as zero, is 254 cm⁻¹."]}, "run_times": {"this_calculation": ["VASP, AM05 forces in one displaced cell for Γ phonons, 4 runs (5 atoms, 128 k-points): 17 to 36 s each on 16 vCPUs, summing to 95 s."]}}